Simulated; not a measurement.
{"material": "amorphous Zr₅₈Ti₂₆Si₁₁Hf₅ oxide", "family": "amorphous high-κ oxides", "design": {"base": "Zr", "second": "Si", "second_percent": 11, "third": "Ti", "third_percent": 26, "fourth": "Hf", "fourth_percent": 5, "nitrogen": 0}, "nominal_atomic_percent": {"Hf": 1.67, "O": 66.67, "Si": 3.67, "Ti": 8.67, "Zr": 19.33}, "method": "The learned potential PET-MAD-S 1.6 cooled 6 melts of about 100 atoms (starting temperature 3400 to 4200 K) at 74 to 93 K/ps, with its pressure corrected to DFT's, to 45% of their starting temperature, and then to 300 K in a few ps. r²SCAN+rVV10 then relaxed each glass's atoms and volume at 0 K. Springs kept the hot anions from pairing. So fast a quench leaves more disorder than a real glass has, and the composition may really crystallise or unmix. VASP then calculated the cells in r²SCAN+rVV10 at one k-point, without spin. A cell counts as relaxed if no force is over 0.15 eV/Å. A learned potential proposes how the ions follow a strain or a field, and directions in which it slides are pinned. That can leave one cell's modulus a fifth too high. The moduli are Voigt's averages, an upper bound. Neighbours are counted within 1.32 times the cation's usual distance to its three nearest anions, and their means are over the cations. The mean bond length averages each kind of bond's median. The formation energy is from the elements' crystals and molecules, whose runs had their own cutoff and k-meshes, with no correction. The electrons' responses are plain r²SCAN's. The spectrum is of independent electrons on a finer mesh, with the empty bands raised by HSE06's shift. Tauc's line is fitted where α is 30,000 to 200,000 per cm, and no gap is given where it ends well below the cells' lowest transitions. The index is at 633 nm, from ε∞ in a finite field, with that spectrum's dispersion.", "check_against_measurements": {"summary": "Against measurements on dense films and bulk glasses of oxides and oxynitrides, this method's mean error, and its root-mean-square error in a change, were: density 1% low and 5% (45 cases); Young's modulus 18% low and 21% (29 cases); index 1% high and 3% (34 cases); dielectric constant κ 3% low and 37% (76 cases); Tauc gap 13% low and 23% (31 cases, and 1 with no value). Over amorphous materials of all sorts, they were 1% high and 2% for 50 bond lengths, and 1% high and 13% for 53 coordination numbers. No formation energy or thermal conductivity was compared.", "properties": {"density": {"bar": "met", "least_change_taken_as_resolved": "12%"}, "Young's modulus": {"bar": "missed, with an error in a change of 21% (23% among films), against a bar of 11% and 64% for predicting no change", "least_change_taken_as_resolved": "26%"}, "refractive index": {"bar": "missed, with an error in a change of 4.1% among films, against a bar of 3.5% and 19% for predicting no change", "least_change_taken_as_resolved": "7%"}, "dielectric constant κ": {"bar": "missed, with an error in a change of 37% (45% among films), against a bar of 15% and 90% for predicting no change", "least_change_taken_as_resolved": "57%"}, "Tauc gap": {"bar": "missed, with an error in a change of 23%, against a bar of 9% and 39% for predicting no change", "least_change_taken_as_resolved": "26%"}, "mean bond length": {"bar": "missed, with an error in a change of 2.7% among films, against a bar of 2% and 22% for predicting no change", "least_change_taken_as_resolved": "4%"}, "mean coordination number": {"bar": "missed, with an error in a change of 13% (15% among films), against a bar of 10% and 69% for predicting no change", "least_change_taken_as_resolved": "17%"}}}, "known_limit": "In the comparison with measurements, five of nine films with much La or Zr had a calculated κ of 1.6 to 1.8 times the measured one, though two of LaLuO₃ had a third too little. So a rise in κ that comes from adding either may not be real.", "density_g_per_cm3": {"mean": 4.975, "standard_error": 0.031, "cells": 6}, "youngs_modulus_gpa": {"mean": 121.71, "standard_error": 3.986, "cells": 6}, "refractive_index": {"mean": 2.158, "standard_error": 0.004, "cells": 4}, "static_dielectric_constant": {"mean": 20.916, "standard_error": 0.497, "cells": 4}, "tauc_gap_ev": {"mean": 4.46, "standard_error": 0.029, "cells": 4}, "mean_coordination": {"mean": 5.975, "standard_error": 0.049, "cells": 6}, "mean_bond_length_angstrom": {"mean": 2.046, "standard_error": 0.002, "cells": 6}, "formation_energy_ev_per_atom": {"mean": -3.482, "standard_error": 0.003, "cells": 6}, "reuss_lower_bound_on_youngs_modulus_gpa": 108.591, "neighbours": {"Hf": {"O": {"number": 6.6, "median_distance_angstrom": 2.102}}, "O": {"Hf": {"number": 0.165, "median_distance_angstrom": 2.102}, "Si": {"number": 0.22, "median_distance_angstrom": 1.629}, "Ti": {"number": 0.702, "median_distance_angstrom": 1.922}, "Zr": {"number": 1.9, "median_distance_angstrom": 2.136}}, "Si": {"O": {"number": 4.0, "median_distance_angstrom": 1.629}}, "Ti": {"O": {"number": 5.404, "median_distance_angstrom": 1.922}}, "Zr": {"O": {"number": 6.552, "median_distance_angstrom": 2.136}}}, "spectrum": {"note": "Near and below the gap it includes the defect states that so fast a quench leaves.", "photon_energy_ev": [3.5, 4.0, 4.5, 5.0, 5.5, 6.0, 6.5, 7.0, 7.5], "epsilon_2": [0.0, 0.0, 0.026, 0.625, 1.923, 2.955, 3.574, 4.41, 5.026]}, "notes_on_the_results": {"remarks": ["HSE06's highest filled and lowest empty levels at Γ, which may be a defect's, lie 4.60, 4.59, 4.28, 4.21 eV apart in the cells. It puts the six levels on each side of the gap 1.23 eV further apart, on average, than r²SCAN does.", "Tauc's line is fitted to the cells' mean r²SCAN spectrum of independent electrons, raised by that much, where α is 30,000 to 200,000 cm⁻¹. α first reaches 10,000 cm⁻¹ at 4.70 eV and 100,000 cm⁻¹ at 5.20 eV.", "The cells' own indices are 2.162, 2.168, 2.154, 2.148, and those cells' mean density is 4.986 g/cm³."]}, "run_times": ["melt and quench on the learned potential PET-MAD-S 1.6 (with VASP's single points, to correct its pressure), 6 runs (99 to 102 atoms): 6,807 to 7,824 s each on 4 vCPUs (AMD EPYC).", "r²SCAN+rVV10 relaxation in VASP, 6 runs (99 to 102 atoms): 439 to 1,192 s each on 16 vCPUs (AMD EPYC).", "r²SCAN response to a field in VASP, 4 runs (99 to 102 atoms): 1,047 to 2,286 s each on 16 vCPUs (AMD EPYC, Intel Xeon).", "r²SCAN+rVV10 force constants in VASP, 4 runs (99 to 102 atoms): 703 to 932 s each on 16 vCPUs (AMD EPYC, Intel Xeon).", "r²SCAN+rVV10 elastic constants in VASP, 6 runs (99 to 102 atoms): 886 to 1,929 s each on 16 vCPUs (AMD EPYC, Intel Xeon).", "HSE06 levels in VASP, 4 runs (99 to 102 atoms): 291 to 383 s each on 16 vCPUs (AMD EPYC).", "r²SCAN optical spectrum in VASP, 4 runs (99 to 102 atoms): 557 to 1,411 s each on 16 vCPUs (AMD EPYC, Intel Xeon)."]}